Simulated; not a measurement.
{"series": "Al adatoms on Mo(110), under strain", "what_changes": "the biaxial strain", "about": "These values are gathered from the members' own records, and the series may have further members that aren't given here. A pair of members is compared in the methods that have both. The methods disagree on it if two put it in opposite orders, each by more than any stated margin, and it's otherwise too close to tell if one is within that margin. Signs are counted likewise. A percentage is null where the mean size is within the margin. Agreement between methods doesn't show that they're right.", "quantities": [{"quantity": "barrier for hopping, in the easiest direction, in eV", "methods_and_checks": [{"for": ["3% of biaxial compression", "1.5% of biaxial compression", "1.5% of biaxial tension", "3% of biaxial tension"], "about": "Plane-wave PAW in the DFT code. Sites and paths were searched on a learned potential that was corrected to each member's first method, and were converged in every semilocal one, while any hybrid's values are single points. A barrier for hopping is the highest saddle on the lowest route that was found from the adatom's lowest site to a copy of it, less that site's energy. On flat faces, mostly of metals, r²SCAN+rVV10's barriers have a median error of 26% against 87 measurements, which misses our mark of 20%. No strained, capped, alloyed or partly covered metal was among them."}, {"for": ["no strain"], "about": "Plane-wave PAW in the DFT code. Sites and paths were searched on a learned potential that was corrected to each member's first method, and were converged in every semilocal one, while any hybrid's values are single points. A barrier for hopping is the highest saddle on the lowest route that was found from the adatom's lowest site to a copy of it, less that site's energy. On flat faces, mostly of metals, r²SCAN+rVV10's barriers have a median error of 26% against 87 measurements, which misses our mark of 20%."}], "members": [{"member": "3% of biaxial compression", "r²SCAN+rVV10": 0.491, "PBEsol": 0.458, "RPBE": 0.437}, {"member": "1.5% of biaxial compression", "r²SCAN+rVV10": 0.496, "PBEsol": 0.461, "RPBE": 0.44}, {"member": "no strain", "r²SCAN+rVV10": 0.5, "PBEsol": 0.465, "RPBE": 0.444}, {"member": "1.5% of biaxial tension", "r²SCAN+rVV10": 0.5, "PBEsol": 0.467, "RPBE": 0.444}, {"member": "3% of biaxial tension", "r²SCAN+rVV10": 0.5, "PBEsol": 0.468, "RPBE": 0.442}], "agreement": {"margin": 0.02, "all methods": {"on_each_member's_sign": {"agree": 5, "disagree": 0}, "on_each_pair's_order": {"agree": 0, "disagree": 0, "too_close_to_tell": 10}}, "PBEsol against r²SCAN+rVV10": {"on_each_member's_sign": {"agree": 5, "disagree": 0}, "on_each_pair's_order": {"agree": 0, "disagree": 0, "too_close_to_tell": 10}, "mean_difference": -0.0336, "mean_absolute_difference_as_percent_of_the_mean_size": 6.8, "mean_absolute_difference_in_changes_between_members_as_percent_of_their_mean_size": null}, "RPBE against r²SCAN+rVV10": {"on_each_member's_sign": {"agree": 5, "disagree": 0}, "on_each_pair's_order": {"agree": 0, "disagree": 0, "too_close_to_tell": 10}, "mean_difference": -0.056, "mean_absolute_difference_as_percent_of_the_mean_size": 11.3, "mean_absolute_difference_in_changes_between_members_as_percent_of_their_mean_size": null}}}, {"quantity": "adsorption energy, in eV", "methods_and_checks": ["Plane-wave PAW in the DFT code. Sites and paths were searched on a learned potential that was corrected to each member's first method, and were converged in every semilocal one, while any hybrid's values are single points. An adsorption energy is from the clean slab and the free atom, and is negative where the atom binds. Against 26 measured adsorption energies of metal atoms, nearly all on metals, r²SCAN+rVV10's median error is 26% (0.53 eV; always guessing the measured median gives 15%), and it binds too strongly in 21. That misses our mark of 10%."], "members": [{"member": "3% of biaxial compression", "r²SCAN+rVV10": -4.123, "PBEsol": -4.155, "RPBE": -3.476}, {"member": "1.5% of biaxial compression", "r²SCAN+rVV10": -4.175, "PBEsol": -4.179, "RPBE": -3.507}, {"member": "no strain", "r²SCAN+rVV10": -4.215, "PBEsol": -4.207, "RPBE": -3.533}, {"member": "1.5% of biaxial tension", "r²SCAN+rVV10": -4.269, "PBEsol": -4.254, "RPBE": -3.577}, {"member": "3% of biaxial tension", "r²SCAN+rVV10": -4.324, "PBEsol": -4.306, "RPBE": -3.62}], "agreement": {"margin": 0.02, "all methods": {"on_each_member's_sign": {"agree": 5, "disagree": 0}, "on_each_pair's_order": {"agree": 10, "disagree": 0}}, "PBEsol against r²SCAN+rVV10": {"on_each_member's_sign": {"agree": 5, "disagree": 0}, "on_each_pair's_order": {"agree": 10, "disagree": 0}, "mean_difference": 0.001, "mean_absolute_difference_as_percent_of_the_mean_size": 0.4, "mean_absolute_difference_in_changes_between_members_as_percent_of_their_mean_size": 24.0}, "RPBE against r²SCAN+rVV10": {"on_each_member's_sign": {"agree": 5, "disagree": 0}, "on_each_pair's_order": {"agree": 10, "disagree": 0}, "mean_difference": 0.679, "mean_absolute_difference_as_percent_of_the_mean_size": 16.1, "mean_absolute_difference_in_changes_between_members_as_percent_of_their_mean_size": 27.8}}}]}